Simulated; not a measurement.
{"formula": "ZrPdAl", "space_group": "Pnma", "property": "plasma frequency and Fermi velocity", "method": {"name": "r²SCAN", "program": "The DFT code and BoltzTraP2 26.3.1", "known_error": "In our tests on 28 metals, its plasma frequencies missed the measured ones by 13% in the median and were mostly too high, most of all in the magnets Fe and FeSn, at 1.7 and 2.6 times the measured."}, "notes": ["BoltzTraP2 interpolated the bands from 168 irreducible k-points. The sums over the Fermi surface are at 300 K, without spin–orbit coupling. The plasma frequency is Drude's, unscreened. All electrons are taken to have one mean free path λ, which isn't calculated. Correlations that make electrons heavier are left out.", "These are the figures of the magnetic order that is given, and can change much with that order."], "caution": "The crystal's structure or ground state is in some doubt; see the notes after the results.", "structure": {"cell": {"a": 6.794, "b": 4.07, "c": 7.629}, "sites": [["Zr", "4c", 0.0118, 0.25, 0.1839], ["Pd", "4c", 0.1522, 0.25, 0.5688], ["Al", "4c", 0.2817, 0.25, 0.8869]], "relaxed_in": "r²SCAN", "starting_structure": "a calculated one from the Open Quantum Materials Database"}, "values": {"plasma_frequency_eV": 2.61, "rms_fermi_velocity_1e5_m_per_s": 2.7, "resistivity_times_mean_free_path_1e-16_ohm_m2": 21.1, "lowest_plasma_frequency_eV": 2.15, "highest_plasma_frequency_eV": 3.05, "resistivity_times_mean_free_path_along_best_axis_1e-16_ohm_m2": 15.9, "resistivity_times_mean_free_path_along_worst_axis_1e-16_ohm_m2": 29.5, "spin_polarisation_of_current_percent": -20}, "ground_state": {"method": "r²SCAN", "program": "dft", "energy_above_hull_meV_per_atom": 58, "magnetic_order": "ferromagnetic"}, "notes_on_the_results": {"notes": ["The plasma frequency is 3.05 eV along b, 2.55 along a and 2.15 along c, with a root mean square of 2.61.", "The resistivity times λ is 15.9 × 10⁻¹⁶ Ω m² along b, 21.8 along a and 29.5 along c, with a harmonic mean of 21.1.", "The mean plasma frequency is 1.65 eV for the majority spin and 2.02 eV for the minority spin, which add in squares. In these sums the two spins have 0.34 and 0.29 states per eV and atom, with root-mean-square velocities of 2.34 and 3.06 × 10⁵ m/s. With one relaxation time, the current's spin polarisation is 20%, in favour of the minority spin.", "The remaining notes are on the crystal's structure and ground state.", "The crystal lies 58 meV per atom above another structure of this formula, one built by analogy with a form of ZrPtAl, in space group P-62c.", "DFT often gives a metal weak moments that the real one lacks, so this one's may not be real."]}, "run_times": {"this_property": ["r²SCAN single point with band energies, 3 runs (12 atoms, 450 k-points, spin-polarised): from 11 s (bands at 75 k-points) to 30 s (bands at 320 k-points) on 16 vCPUs (AMD EPYC), summing to 60 s.", "BoltzTraP2, band interpolation and Boltzmann transport, 2 runs (12 atoms, 17 bands): 4 s (75 irreducible k-points) and 4 s (168 irreducible k-points) on 4 vCPUs (AMD EPYC).", "Together these used 17 vCPU-minutes."]}}